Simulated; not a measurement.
{"formula": "K4TlLa3S8", "space_group": "R-3m", "property": "band gap", "method": {"name": "HSE06, without phonons or spin–orbit coupling, but for the values that name the coupling", "program": "dft", "known_error": "In our tests on 150 semiconductors to which it gave 1 to 4 eV, HSE06 missed the measured gap by 0.3 eV on average, and was up to about 1 eV too narrow in ionic ones."}, "notes": ["Whether the gap is direct is left open, since the calculated cell is nearly 4 copies of a smaller one, whose bands it folds together.", "The change that spin–orbit coupling makes to the gap is from HSE06 made self-consistent with it."], "values": {"band_gap_eV": 1.23, "gap_type": null, "least_direct_gap_eV": null, "band_gap_with_spin_orbit_eV": 1.21}, "structure": {"cell": {"a": 8.396, "c": 21.927}, "sites": [["K", "3a", 0, 0, 0], ["K", "9e", 0.5, 0, 0], ["Tl", "3b", 0, 0, 0.5], ["La", "9d", 0.5, 0, 0.5], ["S", "6c", 0, 0, 0.2376], ["S", "18h", 0.1621, 0.8379, 0.5708]], "relaxed_in": "r²SCAN+rVV10", "starting_structure": "a calculated one from the Alexandria database"}, "ground_state": {"method": "r²SCAN+rVV10", "program": "dft", "energy_above_hull_meV_per_atom": 47, "band_gap_eV": 0.74, "band_gap_with_spin_orbit_eV": 0.71, "magnetic_order": "none"}, "run_times": {"this_property": ["HSE06 single point with band energies (16 atoms, 50 k-points, bands at 3 k-points): 62 s on 16 vCPUs (Intel Xeon).", "HSE06 single point (16 atoms, 2×2×2 k-mesh): 13 s on 16 vCPUs (Intel Xeon).", "HSE06+SOC single point (16 atoms, 2×2×2 k-mesh): 62 s on 16 vCPUs (Intel Xeon).", "Together these used 37 vCPU-minutes."]}}